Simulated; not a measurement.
{"formula": "BaSn(BO3)2", "space_group": "R-3", "property": "Seebeck coefficient against doping and temperature", "of": {"carriers": "electrons"}, "method": {"name": "Boltzmann equation at a constant relaxation time, on HSE06's bands with spin–orbit coupling, as our own script fitted them to its levels and r²SCAN's", "program": "The DFT code and BoltzTraP2 26.3.1", "known_error": "In our only tests with gaps over 1 eV in r²SCAN, on three oxides and TiCoSb, whose gaps reach 2.2 eV, it fell short of all 14 measured coefficients, typically by a third."}, "notes": ["BoltzTraP2 interpolated the bands from 195 k-points that symmetry leaves distinct, and misses further points near the edges by about 1 meV.", "Each mass is that of one parabolic band with as many electrons and the same conductivity or Seebeck coefficient.", "The values without an axis are for grains of all orientations side by side.", "While one sign of carrier conducts, the coefficient depends on how the relaxation time changes with energy, and not on its length. The second set of values has scattering in proportion to the density of states, which in doped crystals missed measurements by more, nearly always falling short, and sometimes had the wrong sign.", "The highest power factor is sought among the dopings of 10¹⁷ to 10²¹ per cm³ that give the coefficient the carriers' own sign, and leave the Fermi level within 0.5 eV of the gap.", "Doping only moves the Fermi level in the static crystal's bands, which is crude at 10²¹ per cm³. Phonon drag and polarons are left out, and whether the crystal can be so doped or so heated isn't calculated.", "The remaining notes are on the crystal's structure and ground state.", "The gap in r²SCAN is typically 20 to 30% too narrow, by our tests."], "structure": {"cell": {"a": 5.039, "c": 17.624}, "sites": [["Ba", "3a", 0, 0, 0], ["Sn", "3b", 0, 0, 0.5], ["B", "6c", 0, 0, 0.2315], ["O", "18f", 0.0335, 0.4337, 0.9021]], "relaxed_in": "r²SCAN", "starting_structure": "a calculated one, made by putting other elements into a structure from the Materials Project or the Crystallography Open Database and relaxing it with the learned potential PET-OMat"}, "values": {"net_doping_per_cm3": [1e+18, 1e+19, 1e+20, 1e+21], "seebeck_coefficient_microvolt_per_K": {"300 K": [-449, -256, -97, -30], "600 K": [-548, -352, -172, -57], "900 K": [-610, -413, -225, -81]}, "seebeck_coefficient_with_scattering_by_density_of_states_microvolt_per_K": {"300 K": [-394, -204, -57, -25], "600 K": [-484, -288, -111, -41], "900 K": [-540, -343, -158, -57]}, "seebeck_coefficient_by_axis_microvolt_per_K": {"a": {"300 K": [-451, -258, -100, -32], "600 K": [-553, -357, -178, -60], "900 K": [-617, -420, -232, -84]}, "c": {"300 K": [-438, -244, -80, 17], "600 K": [-517, -320, -132, 20], "900 K": [-557, -359, -165, 12]}}, "conductivity_over_relaxation_time_1e18_per_ohm_m_s": {"300 K": [0.042, 0.41, 3.9, 29], "600 K": [0.039, 0.38, 3.7, 28], "900 K": [0.036, 0.35, 3.4, 28]}, "conductivity_over_relaxation_time_by_axis_1e18_per_ohm_m_s": {"a": {"300 K": [0.052, 0.52, 5.0, 41], "600 K": [0.05, 0.5, 4.8, 41], "900 K": [0.047, 0.47, 4.6, 40]}, "c": {"300 K": [0.02, 0.2, 1.7, 3.2], "600 K": [0.016, 0.16, 1.4, 3.2], "900 K": [0.012, 0.12, 1.0, 3.0]}}, "fermi_level_above_the_conduction_band_bottom_eV": {"300 K": [-0.07, 0.0, 0.1, 0.37], "600 K": [-0.2, -0.08, 0.07, 0.37], "900 K": [-0.35, -0.17, 0.03, 0.36]}, "conductivity_mass_in_electron_masses": {"300 K": [0.68, 0.68, 0.72, 0.98], "600 K": [0.73, 0.73, 0.77, 0.99], "900 K": [0.79, 0.79, 0.82, 1.0]}, "seebeck_mass_in_electron_masses": {"300 K": [0.71, 0.71, 0.75, 1.0], "600 K": [0.76, 0.77, 0.81, 0.97], "900 K": [0.82, 0.83, 0.86, 0.94]}, "highest_power_factor_over_relaxation_time_1e10_W_per_m_K2_s": {"300 K": 3.8, "600 K": 12, "900 K": 22}, "doping_at_that_power_factor_per_cm3": {"300 K": 6e+19, "600 K": 3e+20, "900 K": 4e+20}, "seebeck_coefficient_at_that_power_factor_microvolt_per_K": {"300 K": -129, "600 K": -104, "900 K": -132}, "gap_of_these_bands_eV": 5.72}, "ground_state": {"method": "r²SCAN", "program": "dft", "energy_above_hull_meV_per_atom": 0, "magnetic_order": "none"}, "notes_on_the_results": {"notes": ["The bands are r²SCAN's, corrected by a fit to HSE06's own levels at 51 k-points. Near the edges the fit misses a point that is left out of it by about 3 meV, on average.", "The bands have a gap of 5.72 eV, against a gap of 4.58 eV in r²SCAN with spin–orbit coupling.", "Within 0.3 eV of their bottom, the conduction bands have minima at Γ (one valley)."]}, "run_times": {"this_property": ["r²SCAN+SOC single point with band energies, 6 runs (10 atoms, 81 k-points): from 6 s (bands at 10 k-points) to 17 s (bands at 124 k-points) on 16 vCPUs (AMD EPYC), summing to 54 s.", "Gaussian-process model of a hybrid's correction to the bands, 3 runs: 1 to 2 s each on 4 vCPUs (AMD EPYC), summing to 4 s.", "HSE06+SOC single point with band energies, 2 runs (10 atoms, 50 k-points, light settings): 58 s (bands at 18 k-points) and 59 s (bands at 23 k-points) on 16 vCPUs (AMD EPYC).", "BoltzTraP2, band interpolation and Boltzmann transport (10 atoms, 9 bands, 195 irreducible k-points): 8 s on 4 vCPUs (AMD EPYC).", "BoltzTraP2, band interpolation and search for valleys (10 atoms, 9 bands, 195 irreducible k-points): 4 s on 4 vCPUs (AMD EPYC).", "Together these used 47 vCPU-minutes."]}}